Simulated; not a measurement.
{"formula": "Ag2HgGeO4", "space_group": "Fmm2", "property": "pair of antisites", "of": {"defect": "two of Ag, Ge and Hg on each other's sites", "charge": 0}, "method": {"name": "r²SCAN supercell, relaxed in a fixed cell", "program": "dft", "known_error": "It wasn't checked against measurement; in our tests larger cells changed it by up to 0.52 eV, and may change it by more where the two atoms aren't neighbours or leave their sites."}, "notes": ["The values leave out spin–orbit coupling.", "The remaining notes are on the crystal's structure and ground state.", "r²SCAN puts Cu's and Ag's filled d levels too high, so such a compound's gap is typically 0.8 to 1.5 eV too narrow, and can close."], "values": {"energy_to_exchange_two_nearby_atoms_eV": null}, "structure": {"cell": {"a": 6.661, "b": 6.844, "c": 10.677}, "sites": [["Ag", "8b", 0.25, 0.25, 0], ["Hg", "4a", 0, 0, 0.2181], ["Ge", "4a", 0, 0, 0.7631], ["O", "8c", 0, 0.201, 0.658], ["O", "8d", 0.2179, 0, 0.8548]], "relaxed_in": "r²SCAN", "starting_structure": "a calculated one from the Alexandria database"}, "ground_state": {"method": "r²SCAN", "program": "dft", "energy_above_hull_meV_per_atom": 72, "magnetic_order": "none"}, "notes_on_the_results": {"notes": ["Its energy isn't settled. Of the 5 atoms over 4.9 Å away, it moves 1 by more than the 0.5 Å that is allowed. The largest such move is Ag's 0.62 Å, so the supercell may be too small for it, or the crystal unstable. The crystal itself has a lower form, into which the defect lets it relax. With both atoms back on their own sites, the supercell of 48 atoms relaxes to 11 meV per atom under the crystal, or 0.52 eV in all. There Hg has moved furthest, by 1.09 Å, and to within 0.1 Å the space group is P1. It seems to shift the Fermi level of so small a supercell, which can make its energy far too high. In a supercell of 48 atoms that repeats every 9.3 Å, the calculation gave 0.15 eV for the exchange of Ag–Hg (3.34 Å). The swap is set against the supercell relaxed without it, which lies 0.52 eV under the undistorted crystal. A lone swap's energy in this crystal may be very different, so nothing here counts as a value. A learned potential (PET-OMat) finds the crystal itself ready to distort, as DFT does, so DFT started from the undistorted crystal. Other minima weren't looked for, and one may be lower."]}, "run_times": {"this_property": ["The learned potential PET-OMat, relaxations of a supercell with an antisite pair (48 atoms, 5 defect positions): 90 s on 16 vCPUs (AMD EPYC).", "r²SCAN relaxation in a fixed cell, 6 runs (48 atoms, 24 k-points): from 97 s (12 steps) to 13 min (27 steps) on 16 vCPUs, summing to 24 min.", "r²SCAN single point, 7 runs (48 atoms, 24 k-points, spin-polarised): 45 s to 2.0 min each on 16 vCPUs, summing to 8.1 min.", "r²SCAN single point, 3 runs (48 atoms): from 5 s (24 k-points, spin-polarised) to 9 s (192 k-points) on one H100 GPU, summing to 22 s.", "r²SCAN single point, 4 runs: from 20 s (8 atoms, 144 k-points) to 7.8 min (48 atoms, 24 k-points, spin-polarised) on 4 vCPUs (Intel Xeon), summing to 16 min.", "Together these used 10 vCPU-hours and 22 s of an H100.", "Its runs, timed or not, include those on the perfect crystal."]}}